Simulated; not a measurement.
{"formula": "Ca4Cu3Ag", "space_group": "Pmm2", "property": "optical response and colour of a metal", "method": {"name": "r²SCAN", "program": "dft", "known_error": "In our tests on 21 metals, its reflectance near 633 nm missed the measured one by 4 percentage points in the median, but by 19 to 28 in copper, TiN and AuAl₂, and in an earlier test by 38 in VN."}, "notes": ["The spectrum is that of independent particles, without local fields or spin–orbit coupling. The free electrons' damping isn't calculated, but taken as 0.1 eV. The transitions between bands are smeared by 0.1 eV, and their lifetimes, which would smooth peaks and dips, are left out.", "A reflectance is a flat surface's at normal incidence, and the colour is that of its mirror reflection in daylight. They and ε are means over polarisations. The film is free-standing and has that mean ε, and the sunlight is AM1.5G. The sphere is far smaller than the wavelength, and a value for a range is a mean over photon energy. The dip is the lowest clear local minimum from 390 to 750 nm, and its place is only rough.", "r²SCAN puts the filled d bands of Cu too high, so any transitions from them begin too low, in a true metal by some tenths of an eV.", "The lowest plasmon is taken as the first energy at which ε₁ rises through zero with an ε₂ under 2, or under 5 if that zero is sharp. The strongest peak of energy loss can lie far higher. Over 8 eV ε₁ often grazes zero, so the plasmon can be many eV wide, and another zero could have counted. Its energy hasn't been tested against measurement."], "structure": {"cell": {"a": 4.194, "b": 4.298, "c": 10.853}, "sites": [["Ca", "1a", 0, 0, 0], ["Ca", "1b", 0, 0.5, 0.2923], ["Ca", "1c", 0.5, 0, 0.5043], ["Ca", "1d", 0.5, 0.5, 0.7805], ["Cu", "1a", 0, 0, 0.6986], ["Cu", "1b", 0, 0.5, 0.5878], ["Cu", "1c", 0.5, 0, 0.2147], ["Ag", "1d", 0.5, 0.5, 0.0787]], "relaxed_in": "r²SCAN", "starting_structure": "a calculated one from the Alexandria database"}, "values": {"unscreened_plasma_energy_of_free_electrons_eV": 4.74, "least_unscreened_plasma_energy_over_polarisations_eV": 3.74, "polarisation_of_plasmon_and_onset": "along b", "lowest_plasmon_eV": 8.73, "interband_onset_eV": null, "reflectance_percent": {"450 nm": 58, "550 nm": 71, "633 nm": 64, "650 nm": 64}, "permittivity_at_633_nm": {"ε1": -8.9, "ε2": 12}, "dip_in_reflectance": {"wavelength_nm": 660, "reflectance_percent": 64}, "interband_ε2": {"0.5 eV": 40, "0.75 eV": 41, "1 eV": 27, "1.25 eV": 15, "1.5 eV": 13, "2 eV": 12, "3 eV": 4.0, "5 eV": 2.6}, "plasmonic_quality_−ε1/ε2_at_633_nm": 0.74, "colour_CIELAB": {"L*": 86, "a*": -5, "b*": 9, "C*": 10}, "sunlight_absorbed_by_an_opaque_piece_percent": 31, "daylight_through_a_10_nm_film_percent": 42, "width_of_hyperbolic_range_eV": 0.0, "absorption_of_a_small_sphere_in_water_um2_per_um3": {"400 to 700 nm": 39, "700 to 1350 nm": 6.1}, "mean_interband_ε2_from_800_to_2500_nm": 26}, "ground_state": {"method": "r²SCAN", "program": "dft", "energy_above_hull_meV_per_atom": 13, "magnetic_order": "none"}, "notes_on_the_results": {"notes": ["The free electrons' plasma energy is 4.74 eV (4.4 along a, 5.8 along b and 3.7 along c). The plasmon is given for light polarised along b, where the crystal conducts best. That polarisation's ε₁ first rises through zero at 6.08 eV, but with an ε₂ of 2.1 that is too damped to count as a plasmon. With such a loss a zero counts only if its width is under a fifth of its energy, and this one's width is more than that energy. The lowest zero that is sharp, or has little loss, is the plasmon at 8.73 eV.", "For light polarised along b, the ε₂ of the transitions between bands is already over 1 at 0.3 eV, the lowest energy that is looked at, so no onset is given. A clear window, in which it stays under 1 just above the plasmon, is looked for only where the plasmon lies under 5 eV.", "At 633 nm, by axis, ε is −6.1 + 11i along a, −12 + 10i along b and −8.3 + 15i along c. Depending on the polarisation, it reflects 58% along a, 73% along b and 62% along c, a contrast of 15 points.", "The absorption of a small sphere of it in water has no strong, clear peak between 0.5 and 5 eV, but rises to 116 μm² per μm³ by 5 eV. The sphere's plasmon needs ε₁ near −3.5 and a small ε₂.", "From 5.38 eV to 6.43 eV, ε₁ is negative for one polarisation and positive for another. But to count as hyperbolic it has to be larger in size than ε₂ in both, and no such range is 0.05 eV wide. Within that stretch it comes nearest at 6.20 eV, where ε is 0.56 + 2.9i along a, 0.02 + 2.1i along b and −0.61 + 2.2i along c."]}, "run_times": {"this_property": ["r²SCAN single point with independent-particle optics (8 atoms, 294 k-points, 147-point k-mesh for the optics, 135 bands, k·p interpolation between the k-points): 2.1 min on 4 vCPUs (AMD EPYC)."]}}